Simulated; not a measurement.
{"formula": "MoSi2", "space_group": "I4/mmm", "property": "relaxed structure and ground state", "method": {"name": "r²SCAN", "program": "dft", "in_general": "The crystal is relaxed with density functional theory in a plane-wave PAW code, using r²SCAN, a meta-GGA functional, with spin. DFT starts from a learned potential's guess (PET-MAD or PET-OMat) where that lies near the starting structure, and from the starting structure too where the guess goes far. A few collinear magnetic orders are tried wherever a moment survives, and the relaxation keeps the starting symmetry unless such an order lowers it. All this is at 0 K, for perfectly ordered crystals, without zero-point energy, spin–orbit coupling, a Hubbard U or long-range dispersion forces."}, "values": {"volume_Å3_per_atom": 13.36, "density_g_per_cm3": 6.3, "formation_energy_eV_per_atom": -0.471, "cohesive_energy_eV_per_atom": 5.46, "band_gap_eV": 0.0, "magnetic_order": "none"}, "structure": {"cell": {"a": 3.202, "c": 7.819}, "sites": [["Mo", "2a", 0, 0, 0], ["Si", "4e", 0, 0, 0.3353]], "relaxed_in": "r²SCAN", "starting_structure": "a measured one from the Crystallography Open Database", "before_relaxation": {"space_group": "I4/mmm", "cell": {"a": 3.2, "c": 7.861}, "sites": [["Mo", "2a", 0, 0, 0], ["Si", "4e", 0, 0, 0.333]]}}, "measured": ["Measured at an unlisted temperature: a = 3.200 Å and c = 7.861 Å (Zeitschrift für Physikalische Chemie (Leipzig) 128, 39, 1927; COD 1010282). Cells that old were often given in kX units, and so may be 0.2% too short. The relaxed volume is 0.4% smaller. In the measured cell, the relaxed fractional coordinates put every atom within 0.02 Å of its measured place."], "notes_on_the_results": {"notes": ["Relaxed MoSi₂: space group I4/mmm, 3 atoms in the primitive cell, 13.36 Å³ per atom, 6.30 g/cm³", "Neighbours: Mo has 10 Si (8 at 2.60 and 2 at 2.62 Å) and 4 Mo at 3.20 Å. Si has 5 Si (1 at 2.58 and 4 at 2.63 Å) and 5 Mo (4 at 2.60 and 1 at 2.62 Å).", "Formation energy: −0.471 eV per atom, from bcc Mo (space group Im-3m) and Si (space group Fd-3m).", "Magnetism: no moments. No lower state came from starting with parallel spins.", "Band gap (r²SCAN): none, so it is a metal. Its electrons could fill whole bands, but these overlap the next by at least 1.01 eV. The density of states at the Fermi level, averaged over about 0.1 eV, is 0.07 per eV per atom."]}, "run_times": {"this_calculation": ["r²SCAN single point, 4 runs (3 atoms): from 1 s (864 k-points, light settings) to 5 s (864 k-points, spin-polarised, light settings) on 4 vCPUs (AMD EPYC), summing to 11 s.", "r²SCAN relaxation (3 atoms, 972 k-points, 6 steps): 6 s on 4 vCPUs (AMD EPYC).", "r²SCAN relaxation (3 atoms, 5,400 k-points, 5 steps): 11 s on 16 vCPUs (AMD EPYC).", "r²SCAN single point with band energies (3 atoms, 1,125 k-points, bands at 399 k-points): 4 s on 4 vCPUs (AMD EPYC).", "Together these used 4.3 vCPU-minutes."]}}